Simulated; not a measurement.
{"formula": "MoO3", "space_group": "Pnma", "property": "the electronic and static permittivities, Born charges and optical vibrations at Γ", "method": {"name": "a repeat of the dielectric response, starting from the crystal as relaxed in r²SCAN+rVV10", "program": "VASP 6.6.1", "the_first_calculation_was_run_in": "r²SCAN+rVV10", "as_run": ["The repeat took the electronic permittivity from our DFT code, so it doesn't test that."], "by_quantity": ["static permittivity: r²SCAN+rVV10; with our DFT code's ε∞"], "the_first_calculation_in_general": "Perturbation theory gives the electronic permittivity and, except in most magnets, the Born charges. Where it can't take the ground state's functional, another stands in. Harmonic vibrations give the ions' part. Against measurements, r²SCAN's electronic permittivity was typically 5% off (HSE06's 2%), at worst 31% high or 66% low, and the top frequency 3%. Across 120 crystals, r²SCAN's static permittivity was typically 4% off below 20, and 21% above. Our DFT code gives the electrons' response and force constants. A repeat uses VASP. Our own scripts take slopes where runs give only forces or Berry phases, impose symmetry and sum rules, find the modes, and apply Gonze and Lee's formulas."}, "notes": ["The repeat took the electronic permittivity from our DFT code, so it doesn't test that."], "structure": {"cell": {"a": 13.766, "b": 3.677, "c": 3.907}, "sites": [["Mo", "4c", 0.105, 0.25, 0.0779], ["O", "4c", 0.0889, 0.25, 0.5205], ["O", "4c", 0.2256, 0.25, 0.0345], ["O", "4c", 0.4338, 0.25, 0.4999]], "relaxed_in": "r²SCAN+rVV10", "starting_structure": "a measured one from the Crystallography Open Database"}, "values": {"static_permittivity": "15.3 (with our DFT code's ε∞)", "lowest_optical_vibration_at_Γ_in_cm⁻¹": 51, "highest_vibration_at_Γ_without_the_longitudinal_shift_in_cm⁻¹": 1056, "highest_vibration_at_Γ_with_the_longitudinal_shift_in_cm⁻¹": 1061}, "notes_on_the_results": {"notes": ["The electronic permittivity wasn't repeated. The second code's response to finite fields didn't converge.", "VASP calculated the Born charges from Berry phases, and the vibrations at Γ from displacements, in r²SCAN+rVV10, for the crystal as our DFT code relaxed it.", "Born charges in e, as means over directions: Mo +6.35 (principal values +4.71, +6.78 and +7.57), O1 −2.24 (principal values −4.90, −1.14 and −0.67), O2 −1.21 (principal values −2.45, −0.60 and −0.58), O3 −2.90 (principal values −5.83, −1.82 and −1.05).", "Optical vibrations at Γ, without the longitudinal shift, run from 51 to 1056 cm⁻¹, and number 45. The lowest one's kinetic energy is 67% Mo and 33% O, and the highest one's 85% O and 15% Mo. With our DFT code's electronic permittivity, the highest frequency with the field of a long polar wave is 1061 cm⁻¹.", "With our DFT code's electronic part, whose mean is 5.06, VASP's charges and vibrations give a static permittivity of 6.64 along a, 28.2 along b and 11.0 along c, with a mean of 15.3. For a field straight across the layers it is 6.64. The polar vibrations' mean frequency, weighted by what each adds and taken over inverse squares, is 305 cm⁻¹. That leaves out those under 192 cm⁻¹, which together add only 0.02."]}, "run_times": {"this_calculation": ["VASP, r²SCAN+rVV10 finite-field permittivity and Born charges with their ground state, with its SCF unconverged (16 atoms, 112 k-points): 6.7 h on 16 vCPUs (Intel Xeon).", "VASP, r²SCAN+rVV10 single point with Berry-phase polarisation, 17 runs (16 atoms, 72 k-points): 2.6 to 5.8 min each on 16 vCPUs, summing to 72 min.", "VASP, r²SCAN+rVV10 forces in one displaced cell for Γ phonons, 16 runs (16 atoms, 50 k-points): 87 s to 3.9 min each on 16 vCPUs, summing to 42 min.", "Together these used 139 vCPU-hours."]}}